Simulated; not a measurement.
{"formula": "Ni15AlSb4", "space_group": "P4/mmm", "property": "orbital make-up of the electronic states", "method": {"name": "r²SCAN, with Löwdin's projections of the states", "program": "our DFT code", "known_error": "In our tests on 61 crystals, our DFT code and VASP agreed within 0.05 eV on a centre and 1 point on a share nine times in ten, but another choice of orbitals often changes a share by 10 to 60% of itself, and typically moves a centre by 0.1 eV, or by 0.3 for an early metal's d and 0.7 for a metal's p."}, "notes": ["Our DFT code projects the states on free atoms' orbitals, made orthogonal by Löwdin's method, and our own script averages over energy, so counts and shares are approximate.", "A shell's centre is the mean energy of the middle 80% of its filled states, over all its element's atoms, and its marks are the means around their 10% and 90% points. Its count includes its share of the bonds, so a formally empty shell has one too.", "Energies are from the Fermi level, and states are counted down to −12 eV, or −17 for Al 3p, Sb 5s and Sb 5p. A shell may have gaps between its marks, so its centre is a mean and needn't be a level. Weight in a distant band can pull a mark far out, and the centre too.", "Densities of states are of both spins, and are converged to about 5%, except beside narrow peaks and in dips. Those at the Fermi level are averaged over about 0.1 eV, so beside a steep edge they take in its tail.", "The rest of the states lies in shells that aren't named, such as most elements' outer s, or in no orbital, as between the atoms. Most metals' empty p shells aren't projected on, so their neighbours' counts and shares take in part of that weight.", "These states are calculated without spin–orbit coupling, which would split Sb 5p."], "values": {"filled_shells": {"Ni 3d": {"electrons_per_atom": 8.9, "centre_eV": -2.06, "lower_mark_eV": -3.9, "upper_mark_eV": -0.8}, "Al 3p": {"electrons_per_atom": 2.4, "centre_eV": -4.3, "lower_mark_eV": -7.4, "upper_mark_eV": -1.9}, "Sb 5s": {"electrons_per_atom": 1.6, "centre_eV": -11.13, "lower_mark_eV": -12.8, "upper_mark_eV": -4.6}, "Sb 5p": {"electrons_per_atom": 3.5, "centre_eV": -5.56, "lower_mark_eV": -7.7, "upper_mark_eV": -2.6}}, "states_at_the_fermi_level_per_eV_per_atom": 0.65, "mean_states_per_eV_per_atom_in_ranges_from_the_fermi_level": {"−1.5 to 0 eV": 1.67, "−0.3 to 0 eV": 0.6, "0 to 0.3 eV": 0.76, "0 to 1.5 eV": 0.47}, "shares_at_the_fermi_level_percent": {"Ni 3d": 80, "Sb 5p": 14, "Al 3p": 1, "Sb 5s": 1, "the rest": 5}, "states_at_the_fermi_level_per_eV_per_atom_of_its_element": {"Ni 3d": 0.69, "Al 3p": 0.1, "Sb 5s": 0.019, "Sb 5p": 0.46}}, "structure": {"cell": {"a": 3.667, "c": 18.209}, "sites": [["Ni", "1a", 0, 0, 0], ["Ni", "2e", 0, 0.5, 0.5], ["Ni", "2g", 0, 0, 0.1965], ["Ni", "2g", 0, 0, 0.398], ["Ni", "4i", 0, 0.5, 0.0931], ["Ni", "4i", 0, 0.5, 0.2964], ["Al", "1c", 0.5, 0.5, 0], ["Sb", "2h", 0.5, 0.5, 0.1927], ["Sb", "2h", 0.5, 0.5, 0.3979]], "relaxed_in": "r²SCAN", "starting_structure": "a calculated one from the Alexandria database"}, "ground_state": {"method": "r²SCAN", "program": "our DFT code", "energy_above_hull_meV_per_atom": 28, "magnetic_order": "none"}, "notes_on_the_results": {"notes": ["Within 1.5 eV of the Fermi level the density of states, per eV and atom and averaged over about 0.1 eV, is highest (3.96) at the lower end of that range. Within 1.5 eV of the Fermi level it is lowest (0.25) at the upper end of that range."]}, "run_times": {"this_property": ["Our DFT code, r²SCAN single point with density of states (20 atoms, 300 k-points, 1,296-point k-mesh for the density of states): 60 s on 16 vCPUs (AMD EPYC)."]}}